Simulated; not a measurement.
{"formula": "Sc2ZrCu", "space_group": "P4/mmm", "property": "Bader charges", "method": {"name": "r²SCAN, with Bader's analysis of the density", "program": "our DFT code", "known_error": "In our tests on over 100 crystals, our DFT code's and VASP's mean charges of an element differed by 0.01 e in the median, and by about 0.3 e at most, in perchlorates, where our DFT code's match a calculation with all the electrons."}, "notes": ["A Bader charge is not an oxidation state: in a salt it's usually smaller, and in an alloy it also counts how the atoms share the space.", "Our own script averages the atoms' charges, and gives any maximum of the density on a bond between two like atoms of a non-metal or metalloid to those atoms.", "Electrons between the atoms, as in an electride, count as an atom's unless the density has a maximum there."], "values": {"mean_charges_e": {"Sc": 1.27, "Zr": -0.9, "Cu": -1.64}, "mean_basin_volumes_Å3": {"Sc": 13.3, "Zr": 31.2, "Cu": 23.9}}, "structure": {"cell": {"a": 3.19, "c": 8.022}, "sites": [["Sc", "2g", 0, 0, 0.2914], ["Zr", "1c", 0.5, 0.5, 0], ["Cu", "1d", 0.5, 0.5, 0.5]], "relaxed_in": "r²SCAN", "starting_structure": "a calculated one from the Alexandria database"}, "ground_state": {"method": "r²SCAN", "program": "our DFT code", "energy_above_hull_meV_per_atom": 52, "magnetic_order": "none"}, "run_times": {"this_property": ["Our DFT code, r²SCAN single point with Bader charges (4 atoms, 2,560 k-points): 22 s on 4 vCPUs (AMD EPYC)."]}}